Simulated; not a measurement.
{"step": "SiCl* → Cl* + Si*", "covered_by": "P*, 6 in the cell, or 6.2 a nm²", "face": "CsCl-type RuSi(110)", "about": "Part of a network of reactions for the thermal atomic layer deposition of RuSi on itself. The slab was cut from the crystal at rev-vdW-DF2's lattice (a = 2.931 Å), and is 6.3 Å thick, with its lowest 50% of atoms held and Ru and Si outermost. In rev-vdW-DF2 it had the lowest surface energy of 8 endings of 5 low-index faces that aren't polar, each in its smallest cell, at chemical potentials midway between those of the film's equilibria with its two neighbouring solids. In rev-vdW-DF2's tests of this slab with Cl, CO and an adatom, a finer k-mesh than the energies' moved an energy of adsorption by up to 0.03 eV (1.5%), a wider cell (where the site was the same) by 0.02 eV (1.1%), and more held layers by 0.04 eV (2.2%), where the percentages are of those energies' mean size. The film is taken to be this form of the crystal, though it may grow in another, or be amorphous.", "method": "Plane-wave PAW DFT in our DFT code. rev-vdW-DF2 made the structures and vibrations, from starts that learned potentials proposed, and r²SCAN+rVV10, optB88-vdW and RPBE are single points on those structures. optB88-vdW is close kin to rev-vdW-DF2, so their agreement shows little. RPBE has no dispersion, so it binds large fragments too weakly, to the slab and to each other. A star marks what is adsorbed. Energies are electronic, with no zero-point energy unless they say so. PET-MAD ran with D3 dispersion. The slab is Ru32Si32, with its lowest 32 atoms held, in a cell of 0.97 nm² by 22.5 Å, with a dipole correction. Its k-mesh is 2×2 shifted for structures and 3×3 for energies, which are extrapolated from a Gaussian smearing of 0.2 eV. Each energy had a search for lower electronic states. rev-vdW-DF2's also tested for a magnet, and the other methods have spin only where it found one. In a bond or a structure the slab's atoms are marked (s) and the layer's (l), and z is from the slab's highest atom under the layer alone. Atoms count as bonded within 1.22 times the sum of their covalent radii plus 0.1 Å, and hollows of different stacking aren't told apart. Wavenumbers are with the slab held still, so by the reduced mass the stretch of a bond to one of its atoms is too low, by up to about half where that atom is much the lighter. The layer is held still too, so the stretch of a heavy atom's bond to one of its light atoms can be several times too low. The layer serves as the surface. Its atoms stay near their places in the lowest arrangement found in which all touch the slab, and none of the slab's moves by over about 1.8 Å. Each energy is taken against that layer alone. Whatever the equation names is added to the whole layer. Whether such a layer would form, or last at a process's temperature, isn't tested here. Each reactant and product is at its lowest found, in a cell of its own with the whole layer.", "the_layer_alone_in_rev-vdW-DF2": {"copies_by_their_bonds": {"P to 2 Ru and 1 Si": 6}, "contacts_of_bonding_length_between_copies": {"P–P": 3}}, "search": "The learned potential PET-MAD began 18 scans and 40 guesses with the bonds half made, and refined the lowest. DFT tried 3 of its lowest paths, and a lower one may exist. Moves between sites are taken to be faster than the step.", "known_errors": ["Against 15 barriers of small molecules on Ru, Rh, Ir and NiAl, derived from measurements (three are those of functionals that match molecular beams, one of them RPBE), the mean absolute error was 0.41 eV (46% of the mean size) in rev-vdW-DF2, 0.50 (55%) in r²SCAN+rVV10, 0.35 (39%) in optB88-vdW and 0.16 (18%) in RPBE. On average rev-vdW-DF2 put the 7 from the gas 0.56 eV (77%) too low, the 5 splittings on the surface 0.29 eV (31%) too low and the 3 recombinations 0.28 eV (22%) too high. In rev-vdW-DF2, 29 differences between them of over 0.2 eV (0.87 on average) were 58% off, and 86% had the right sign. So rev-vdW-DF2 missed our pass mark (0.2 eV and 25%, with differences under 50% off and 85% right in sign). RPBE met it. Trends between faces are barely tested. No measured case had a halogen, a precursor or a large ligand, or was on Mo or a silicide.", "That check is of clean faces. Among spectators only two values were checked, water's binding among O on Ru and CO's barrier to burning among O on Rh (with 0.44 of a layer, against the measured 0.5), and the mean absolute error was 0.18 eV (20% of the mean size) in rev-vdW-DF2, 0.33 (37%) in r²SCAN+rVV10, 0.18 (21%) in optB88-vdW and 0.27 (30%) in RPBE. These are too few for a pass.", "A lower arrangement may exist. A fragment that is no step's reactant has seldom had such a start.", "Of 161 random states and tops on covered faces, a search twice as long from another seed found one lower by over 0.1 eV for 29 (18%), by 1.12 eV at most, and only a higher one for 25. It found one for 1 of the 2 that had none.", "In 14 random cases with no spin in the narrower cells, VASP's r²SCAN+rVV10 gave the saddles' heights over their two ends within 0.008 eV of this program's on average (1.0% of their mean size), and 0.04 eV at worst."], "outcome": "The top is a saddle that was converged on DFT's forces, with a negative curvature along its mode. DFT relaxations from its two sides gave the structures before and after it. Those could stop at 0.05 eV/Å, so either may be a shelf and no true minimum.", "top_above_the_reactants_eV": {"covered": {"rev-vdW-DF2": 0.71, "r²SCAN+rVV10": 1.09, "optB88-vdW": 0.58, "RPBE": 0.82, "range": "0.51 eV, 64% of their mean size (0.51 eV without RPBE)"}, "clean": {"rev-vdW-DF2": 0.82, "r²SCAN+rVV10": 0.99, "optB88-vdW": 0.79, "RPBE": 1.05}}, "top_above_the_products_eV": {"covered": {"rev-vdW-DF2": 0.05, "r²SCAN+rVV10": 0.1, "optB88-vdW": 0.05, "RPBE": 0.0, "range": "0.10 eV, of values near zero (0.05 eV without RPBE)"}, "clean": {"rev-vdW-DF2": 0.11, "r²SCAN+rVV10": 0.13, "optB88-vdW": 0.08, "RPBE": 0.05}}, "reaction_energy_eV": {"covered": {"rev-vdW-DF2": 0.67, "r²SCAN+rVV10": 1.0, "optB88-vdW": 0.53, "RPBE": 0.82, "range": "0.47 eV, 62% of their mean size (0.47 eV without RPBE)", "signs": "agree"}, "clean": {"rev-vdW-DF2": 0.71, "r²SCAN+rVV10": 0.86, "optB88-vdW": 0.72, "RPBE": 1.0}}, "rise_of_the_top_from_the_clean_face_eV": {"rev-vdW-DF2": 0.31, "r²SCAN+rVV10": 0.51, "optB88-vdW": 0.19, "RPBE": 0.44, "range": "0.32 eV, 88% of their mean size (0.32 eV without RPBE)", "signs": "agree"}, "rates": {"about": "By transition-state theory, at kT/h over the highest in free energy of the top and the two sides, with no tunnelling, diffusion or count of equivalent paths. Where two fragments meet, a constant is per site, and is to be multiplied by both coverages. The adsorbate's atoms vibrate harmonically on a rigid slab, with imaginary modes and those under 50 cm⁻¹ raised to that, which understates the entropy of what is loosely bound. They leave out the layer's own vibrations and the entropy of its arrangements.", "°C": [200, 300, 400], "forward": {"rev-vdW-DF2_zero_point_change_to_the_top_eV": -0.04, "rev-vdW-DF2_prefactor_over_the_top_at_300_°C_per_s": "7.6e+12", "log10_rate_constant_per_s": {"rev-vdW-DF2": [5.6, 6.9, 7.8], "r²SCAN+rVV10": [1.6, 3.6, 5.0], "optB88-vdW": [7.0, 8.1, 8.8], "RPBE": [4.5, 6.0, 7.0], "range": [5.4, 4.5, 3.8], "range_without_RPBE": [5.4, 4.5, 3.8]}}, "backward": {"rev-vdW-DF2_zero_point_change_to_the_top_eV": -0.02, "rev-vdW-DF2_prefactor_over_the_top_at_300_°C_per_s": "7.4e+12", "log10_rate_constant_per_s": {"rev-vdW-DF2": [12.5, 12.6, 12.7], "r²SCAN+rVV10": [12.0, 12.2, 12.3], "optB88-vdW": [12.5, 12.6, 12.6], "RPBE": [13.0, 13.0, 13.0], "range": [1.0, 0.8, 0.7], "range_without_RPBE": [0.5, 0.4, 0.4]}}}, "in_rev-vdW-DF2": {"apart": {"SiCl*": "Si to 2 Ru and 1 Si", "Cl*": "Cl to 1 Si", "Si*": "Si to 2 Ru and 1 Si"}, "along_the_path": {"before": {"eV_against_the_top_on_the_structures_mesh": -0.15, "parting_Si1–Cl2_Å": 2.36, "bonded": "Si to 1 P and 1 Ru; Cl to 1 Si"}, "top": {"eV_against_the_top_on_the_structures_mesh": 0.0, "parting_Si1–Cl2_Å": 2.97, "bonded": "Si to 1 P and 2 Ru; Cl to 1 Si"}, "after": {"eV_against_the_top_on_the_structures_mesh": -0.12, "parting_Si1–Cl2_Å": 3.56, "bonded": "Si to 2 Ru and 1 Si; Cl to 1 Si"}}, "at_the_top": {"bonds_to_the_slab_Å": {"Si1–Ru(s)": [2.38, 2.97], "Si1–P(l)": [2.61], "Cl2–Si(s)": [2.2]}, "bader_charge_e": -0.1, "bader_charges_e": {"Si1": 0.59, "Cl2": -0.7}, "work_function_eV": {"the_layer_alone": 5.25, "with_it": 5.22}, "wavenumbers_cm-1": "87i 83 97 149 262 313", "structure_Å": "Si1 0.00 0.00 2.14; Cl2 2.82 0.56 2.90; Ru(s) -1.20 -1.65 -0.02; Ru(s) 0.52 0.78 -0.05; P(l) 0.57 2.52 1.79; Si(s) 2.96 0.70 0.72"}}, "notes_on_the_results": {"doubts": ["Cl* moves an atom of the slab or the layer by 0.83 Å, so it doesn't simply lie on the face as that was cut.", "The top moves an atom of the slab or the layer by 0.77 Å, so it doesn't simply lie on the face as that was cut."]}, "run_times": ["a search for a fragment's layers with the learned potential PET-MAD (84 atoms): 1,433 s on 16 vCPUs (AMD EPYC).", "anneals by molecular dynamics, and relaxations with a learned potential, and not DFT (70 atoms): 105 s on one shared H100.", "relaxations with a learned potential, and not DFT (70 atoms): 1 s on one shared H100.", "rev-vdW-DF2 relaxation of a slab in our DFT code, 5 runs (70 atoms): 43 to 53 s each on 16 vCPUs (AMD EPYC, Intel Xeon).", "rev-vdW-DF2 single point on a slab in our DFT code, with a search for lower electronic states, 3 runs (70 to 72 atoms): 11 to 290 s each on 16 vCPUs (AMD EPYC, Intel Xeon).", "a search for a fragment's poses with the learned potential PET-MAD (72 atoms): 111 s on 16 vCPUs (Intel Xeon).", "a search for a step's saddles with the learned potential PET-MAD (72 atoms): 621 s on 16 vCPUs (Intel Xeon).", "rev-vdW-DF2 search for a saddle and its ends in our DFT code, with the learned potential PET-MAD choosing the steps (72 atoms): 427 s on 16 vCPUs (AMD EPYC).", "r²SCAN+rVV10 single point on a slab in our DFT code, with a search for lower electronic states, 2 runs (70 to 72 atoms): 119 to 153 s each on 16 vCPUs (AMD EPYC, Intel Xeon).", "optB88-vdW single point on a slab in our DFT code, with a search for lower electronic states, 2 runs (70 to 72 atoms): 34 to 74 s each on 16 vCPUs (AMD EPYC, Intel Xeon).", "RPBE single point on a slab in our DFT code, with a search for lower electronic states, 2 runs (70 to 72 atoms): 27 to 38 s each on 16 vCPUs (AMD EPYC, Intel Xeon).", "rev-vdW-DF2 force constants of an adsorbate by finite differences in our DFT code (72 atoms): 121 s on 16 vCPUs (AMD EPYC)."]}